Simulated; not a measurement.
{"formula": "YNiZn11", "space_group": "C2/m", "property": "orbital make-up of the electronic states", "method": {"name": "r²SCAN, with Löwdin's projections of the states", "program": "our DFT code", "known_error": "In our tests on 61 crystals, our DFT code and VASP agreed within 0.05 eV on a centre and 1 point on a share nine times in ten, but another choice of orbitals often changes a share by 10 to 60% of itself, and typically moves a centre by 0.1 eV, or by 0.3 for an early metal's d and 0.7 for a metal's p."}, "notes": ["Our DFT code projects the states on free atoms' orbitals, made orthogonal by Löwdin's method, and our own script averages over energy, so counts and shares are approximate.", "A shell's centre is the mean energy of the middle 80% of its filled states, over all its element's atoms, and its marks are the means around their 10% and 90% points. Its count includes its share of the bonds, so a formally empty shell has one too.", "In our tests against measurement (in arXiv:1505.05245 and arXiv:2007.11150), r²SCAN put the d states of Zn and Cd 1.6 to 3.2 eV too high.", "Energies are from the Fermi level, and states are counted down to −12 eV, or −17 for Y 4d and Zn 3d. A shell may have gaps between its marks, so its centre is a mean and needn't be a level. Weight in a distant band can pull a mark far out, and the centre too.", "Densities of states are of both spins, and are converged to about 5%, except beside narrow peaks and in dips. Those at the Fermi level are averaged over about 0.1 eV, so beside a steep edge they take in its tail.", "The d shell of Y is wide enough to take in part of the neighbours' states, so its weight in the filled states and at the Fermi level can be too high."], "caution": "Some of these results are doubtful; see the notes after them.", "structure": {"cell": {"a": 5.007, "b": 12.371, "c": 6.662, "beta": 111.98}, "sites": [["Y", "2a", 0, 0, 0], ["Ni", "2d", 0, 0.5, 0.5], ["Zn", "2c", 0, 0, 0.5], ["Zn", "4e", 0.25, 0.25, 0], ["Zn", "8j", 0.105, 0.3924, 0.2217], ["Zn", "8j", 0.1956, 0.1727, 0.3586]], "relaxed_in": "r²SCAN", "starting_structure": "a calculated one from the Alexandria database"}, "values": {"filled_shells": {"Y 4d": {"electrons_per_atom": 3.0, "centre_eV": -2.17, "lower_mark_eV": -6.8, "upper_mark_eV": -0.3}, "Ni 3d": {"electrons_per_atom": 9.1, "centre_eV": -1.79, "lower_mark_eV": -3.0, "upper_mark_eV": -0.8}, "Zn 3d": {"electrons_per_atom": 10.0, "centre_eV": -7.67, "lower_mark_eV": -8.4, "upper_mark_eV": -7.1}}, "states_at_the_fermi_level_per_eV_per_atom": 0.37, "mean_states_per_eV_per_atom_in_ranges_from_the_fermi_level": {"−1.5 to 0 eV": 0.47, "−0.3 to 0 eV": 0.38, "0 to 0.3 eV": 0.3, "0 to 1.5 eV": 0.23}, "shares_at_the_fermi_level_percent": {"Y 4d": 23, "Ni 3d": 17, "Zn 3d": 2, "the rest": 59}, "states_at_the_fermi_level_per_eV_per_atom_of_its_element": {"Y 4d": 1.08, "Ni 3d": 0.8, "Zn 3d": 0.009}}, "ground_state": {"method": "r²SCAN", "program": "our DFT code", "energy_above_hull_meV_per_atom": 21, "magnetic_order": "none"}, "notes_on_the_results": {"notes": ["Within 1.5 eV of the Fermi level the density of states, per eV and atom and averaged over about 0.1 eV, is highest (0.62) at −1.30 eV. Within 1.5 eV of the Fermi level it is lowest (0.18) at the upper end of that range.", "The rest of the states lies in shells that aren't named, such as most elements' outer s, or in no orbital, as between the atoms. At the Fermi level it is so large that the named shells are a poor description. Most metals' empty p shells aren't projected on, so their neighbours' counts and shares take in part of that weight."]}, "run_times": {"this_property": ["Our DFT code, r²SCAN single point with density of states (13 atoms, 384 k-points, 2,475-point k-mesh for the density of states): 76 s on 16 vCPUs (AMD EPYC)."]}}